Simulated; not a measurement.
{"reaction": "MoCl5(NMe3) → MoCl5 + NMe3", "what": "Loss of NMe3 from pentachloro(trimethylamine)molybdenum as a neutral molecule, in the gas", "ligands": {"NMe3": "trimethylamine"}, "about": "Each species is calculated as one uncharged molecule in vacuum, in its lowest form found, whatever its form in a real solid, liquid or vapour. Molecules are chosen to fill series, and some have never been made.", "series": ["Loss of NMe3 from MCl5(NMe3) as a neutral molecule, in the gas", "Loss of L from MoCl5L as a neutral molecule, in the gas"], "method": {"program": "The DFT code, in Gaussian basis sets, with all electrons and scalar relativity (X2C).", "structures": "Shapes, conformers and spins were searched with the learned potential OrbMol-v2. The lowest few of each spin were then relaxed in PBE0-D3(BJ), which also gave the harmonic vibrations. That used x2c-TZVPPall on C and H, and the energies' basis on other atoms.", "energies": "Single points on those structures, each with a search for lower electronic states, in x2c-TZVPPall (quadruple zeta from K on) with added diffuse functions, and with no counterpoise correction. Open shells are unrestricted, and so is a singlet where that lowers it. Each species has the spin that is lowest in ωB97M-V, which is the main method. ωB97M(2) is a double hybrid. Its second-order term can fail badly for a partly filled d shell, above all in the first row.", "CCSD(T)": "On restricted Hartree–Fock orbitals, in x2c-TZVPPall, plus MP2's change on going to x2c-QZVPPall with added diffuse functions. Hf to Hg instead have cc-pwCVTZ-PP and cc-pwCVQZ-PP, with core potentials. The valence is correlated, with any shells just under it, and the rest is frozen. It isn't extrapolated to a complete basis.", "thermal_terms": "An ideal gas at 1 bar, of rigid rotors with PBE0-D3(BJ)'s unscaled harmonic vibrations. The entropy of modes under about 100 cm⁻¹ is damped by Grimme's formula. Only one conformer counts, so entropies and free energies of floppy molecules are rough. All the methods share these terms, and the spin–orbit shift.", "charges_and_bond_orders": "Intrinsic charges and spin populations come from the DFT code's own form of intrinsic atomic orbitals, and bond orders are Wiberg–Mayer indices in similar orbitals.", "spin_orbit_coupling": "Its shift is that of self-consistent two-component PBE0, in a triple-zeta basis with spin–orbit core potentials on heavy atoms. A light degenerate radical has its first-order lowering instead, and a free F, Cl or Br atom has its hydride's shift plus that lowering (an atom's from the DFT code's built-in PBE atom)."}, "check_against_measurements": "On 25 measured binding enthalpies of neutral ligands (mostly CO on transition metals, and amines and ethers on group 13), ωB97M-V is off by a mean of 13 kJ/mol (12%), and misses the marks that were set beforehand. Its changes between like molecules are 52% off, and 23 of the 27 clear ones have the right sign. The other methods' mean errors are PBE0-D3(BJ) 14% (a miss), r²SCAN-D4 17% (a miss), ωB97M(2) 27% (a miss), CCSD(T) 9.9% on 18. CCSD(T)'s leaves out 2 cases with a free Cu atom or opposed spins, withheld by a rule made after this check showed that such values can be far off.", "check_of_the_search": "Of 139 random reactions that were searched again, with 2.5 times the effort and other random starts, 0 of 263 species and 2 of 32 saddles came out over 4 kJ/mol lower. The largest fall in a barrier was 41 kJ/mol (13%). The reaction enthalpies moved by a mean of 0.1 kJ/mol (0.04%). That leaves out 1 whose repeat hadn't ended.", "products_less_reactants": {"enthalpy_at_298_K_kJ_per_mol": {"ωB97M-V": 85.7, "PBE0-D3(BJ)": 81.7, "r²SCAN-D4": 80.3, "ωB97M(2)": 96.1, "CCSD(T)": 96.0}, "agreement": "The 5 values agree on its sign. They span 16 kJ/mol, or 18% of ωB97M-V's.", "its_parts_kJ_per_mol": {"ωB97M-V electronic energy": 96.0, "spin–orbit shift": -0.3, "PBE0-D3(BJ) zero-point energy": -11.1, "heating to 298 K": 1.2}, "PBE0-D3(BJ)_entropy_at_298_K_J_per_mol_K": 167, "ωB97M-V_Gibbs_energy_at_1_bar_kJ_per_mol": {"298 K": 36, "500 K": 2, "700 K": -32}, "D3(BJ)_dispersion's_part_of_PBE0's_value_kJ_per_mol": 34.1}, "the_broken_bond_in_PBE0-D3(BJ)": {"ligand": "NMe3", "distances_Å": {"Mo–N": 2.451}, "bond_order": 0.3, "relaxed_force_constant_N_per_m": 64, "ligand's_intrinsic_charge_e": 0.21, "ligand's_Bader_charge_e": 0.16, "electronic_energy_to_part_the_unrelaxed_fragments_kJ_per_mol": 161, "their_relaxation_afterwards_kJ_per_mol": {"the rest": -59, "the ligand": -10}}, "ceilings_on_the_rate": {"method": "A rough ceiling, as no path was searched: the equilibrium constant, times the rate at which the two products would rejoin if every collision of hard spheres 5 Å across did so, and at most kT/h. A barrier to rejoining, a change of spin or the need to line up makes the real rate lower, perhaps by powers of ten. It's the forward rate alone, in the high-pressure limit, so a small molecule at a reactor's pressure can be far slower, and a surface far faster. The rates aren't checked against measurements, and an error of 10 kJ/mol changes one 8-fold at 300 °C. The methods share their entropies, whose error can be tenfold too, and isn't in the spread.", "200 °C": {"log10_of_the_rate_per_s": {"ωB97M-V": 9.0, "PBE0-D3(BJ)": 9.5, "r²SCAN-D4": 9.6, "ωB97M(2)": 7.9, "CCSD(T)": 7.9}, "spread_across_methods_in_powers_of_ten": 1.7, "in_ωB97M-V": {"set_by": "the products' parting", "ΔH_kJ_per_mol": 84, "log10_of_the_prefactor_of_exp(−ΔH/RT)_per_s": 18.3}}, "300 °C": {"log10_of_the_rate_per_s": {"ωB97M-V": 10.7, "PBE0-D3(BJ)": 11.0, "r²SCAN-D4": 11.2, "ωB97M(2)": 9.7, "CCSD(T)": 9.7}, "spread_across_methods_in_powers_of_ten": 1.4, "in_ωB97M-V": {"set_by": "the products' parting", "ΔH_kJ_per_mol": 83, "log10_of_the_prefactor_of_exp(−ΔH/RT)_per_s": 18.2}}, "400 °C": {"log10_of_the_rate_per_s": {"ωB97M-V": 11.8, "PBE0-D3(BJ)": 12.1, "r²SCAN-D4": 12.2, "ωB97M(2)": 11.0, "CCSD(T)": 11.0}, "spread_across_methods_in_powers_of_ten": 1.2, "in_ωB97M-V": {"set_by": "the products' parting", "ΔH_kJ_per_mol": 82, "log10_of_the_prefactor_of_exp(−ΔH/RT)_per_s": 18.1}}}, "species": [{"species": "MoCl5(NMe3)", "name": "pentachloro(trimethylamine)molybdenum", "formula": "C3H9Cl5MoN", "spin": "doublet", "⟨S²⟩_in_ωB97M-V": 0.757, "starts_relaxed": {"by the learned potential": 40, "by DFT, until clearly higher": 1}, "in_PBE0-D3(BJ)": {"bonds_to_the_centre": [{"ligand": "Cl", "count": 2, "distances_Å": {"Mo–Cl": 2.272}, "bond_order": 0.94, "relaxed_force_constant_N_per_m": 197, "ligand's_intrinsic_charge_e": -0.26}, {"ligand": "Cl", "count": 2, "distances_Å": {"Mo–Cl": 2.321}, "bond_order": 0.82, "relaxed_force_constant_N_per_m": 175, "ligand's_intrinsic_charge_e": -0.36}, {"ligand": "Cl", "count": 1, "distances_Å": {"Mo–Cl": 2.249}, "bond_order": 1.0, "relaxed_force_constant_N_per_m": 235, "ligand's_intrinsic_charge_e": -0.23}, {"ligand": "NMe3", "count": 1, "distances_Å": {"Mo–N": 2.451}, "bond_order": 0.3, "relaxed_force_constant_N_per_m": 64, "ligand's_intrinsic_charge_e": 0.21}], "angles_degrees": {"Cl–Mo–Cl": [88, 89, 90, 91, 93, 96, 98, 166, 177], "Cl–Mo–N": [82, 85, 93, 176]}, "centre's_charge_e": {"intrinsic": 1.24, "Bader": 2.16}, "centre's_intrinsic_spin_population": 0.91, "dipole_moment_D": 5.37, "highest_filled_level_eV": -7.26, "orbital_gap_eV": 2.45, "zero_point_energy_kJ_per_mol": 344.8, "entropy_at_298_K_J_per_mol_K": 522, "strongest_harmonic_infrared_bands_[cm⁻¹,km/mol]": [[368, 56], [377, 153], [395, 286], [1515, 50], [3045, 94]], "atoms_Å": "Mo 0.000 0.000 0.000; Cl -0.277 0.334 2.230; Cl 0.918 2.130 -0.103; Cl -0.851 -2.141 0.201; Cl -2.001 0.781 -0.669; Cl 0.798 -0.393 -2.090; C 2.485 -2.161 -0.209; N 2.132 -1.018 0.652; C 3.211 -0.025 0.555; C 2.105 -1.537 2.030; H 3.405 -2.621 0.166; H 1.682 -2.894 -0.196; H 2.649 -1.827 -1.229; H 3.267 0.359 -0.461; H 3.012 0.804 1.230; H 4.166 -0.492 0.821; H 3.047 -2.055 2.238; H 1.987 -0.721 2.736; H 1.277 -2.234 2.144"}}, {"species": "MoCl5", "name": "molybdenum pentachloride", "formula": "Cl5Mo", "spin": "doublet", "⟨S²⟩_in_ωB97M-V": 0.757, "starts_relaxed": {"by the learned potential": 16, "by DFT, until clearly higher": 6}, "in_PBE0-D3(BJ)": {"bonds_to_the_centre": [{"ligand": "Cl", "count": 2, "distances_Å": {"Mo–Cl": 2.229}, "bond_order": 1.02, "relaxed_force_constant_N_per_m": 234, "ligand's_intrinsic_charge_e": -0.21}, {"ligand": "Cl", "count": 2, "distances_Å": {"Mo–Cl": 2.291}, "bond_order": 0.89, "relaxed_force_constant_N_per_m": 210, "ligand's_intrinsic_charge_e": -0.31}, {"ligand": "Cl", "count": 1, "distances_Å": {"Mo–Cl": 2.205}, "bond_order": 1.07, "relaxed_force_constant_N_per_m": 226, "ligand's_intrinsic_charge_e": -0.17}], "angles_degrees": {"Cl–Mo–Cl": [89, 93, 119, 121, 174]}, "centre's_charge_e": {"intrinsic": 1.2, "Bader": 2.09}, "centre's_intrinsic_spin_population": 0.89, "dipole_moment_D": 0.82, "highest_filled_level_eV": -7.73, "orbital_gap_eV": 2.44, "zero_point_energy_kJ_per_mol": 17.7, "entropy_at_298_K_J_per_mol_K": 401, "strongest_harmonic_infrared_bands_[cm⁻¹,km/mol]": [[151, 13], [180, 4], [396, 198], [429, 148], [452, 115]], "atoms_Å": "Mo 0.000 0.000 0.000; Cl -1.721 0.029 -1.417; Cl -1.262 -1.284 1.418; Cl 0.102 1.559 1.590; Cl 1.571 -1.539 -0.168; Cl 1.106 1.438 -1.401"}}, {"species": "NMe3", "name": "trimethylamine", "formula": "C3H9N", "smiles": "CN(C)C", "spin": "singlet"}], "run_times": ["search over shapes, conformers and spins, with the learned potential OrbMol-v2, 3 runs (6 to 19 atoms): 18 to 115 s each on 4 vCPUs (AMD EPYC).", "PBE0-D3(BJ) relaxations and vibrations, in the DFT code (19 atoms): 2,324 s on 8 vCPUs (AMD EPYC).", "single points in four functionals, with PBE0's charges and bond orders, in the DFT code (19 atoms): 539 s on 8 vCPUs (AMD EPYC).", "PBE0-D3(BJ) relaxations and vibrations, in the DFT code, 2 runs (6 to 13 atoms): 19 to 1,957 s each on 4 vCPUs (AMD EPYC).", "single points in four functionals, with PBE0's charges and bond orders, in the DFT code, 2 runs (6 to 13 atoms): 40 to 144 s each on 4 vCPUs (AMD EPYC).", "PBE0 single points without and with spin–orbit coupling, in the DFT code (19 atoms): 294 s on 8 vCPUs (AMD EPYC).", "CCSD(T) in a triple-zeta basis, and MP2 in a quadruple-zeta one, in the DFT code (19 atoms): 329 s on one H200.", "PBE0 single points without and with spin–orbit coupling, in the DFT code, 2 runs (6 to 13 atoms): 5 to 94 s each on 4 vCPUs (AMD EPYC).", "CCSD(T) in a triple-zeta basis, and MP2 in a quadruple-zeta one, in the DFT code (6 atoms): 484 s on 16 vCPUs (AMD EPYC).", "CCSD(T) in a triple-zeta basis, and MP2 in a quadruple-zeta one, in the DFT code (13 atoms): 22 s on 8 vCPUs (AMD EPYC).", "PBE0-D3(BJ) single points of the two unrelaxed fragments, in the DFT code (6 atoms): 19 s on 8 vCPUs (AMD EPYC)."]}